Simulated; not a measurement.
{"formula": "Na2MoO3(SeO3)", "space_group": "P2_13", "property": "phonon spectrum", "method": {"name": "harmonic phonons by finite displacements in r²SCAN", "program": "The DFT code for the forces and phonopy 4.13 for the interpolation, with our own scripts for the force constants and sums", "known_error": "In our tests of r²SCAN on insulators without moments, the highest optical frequency at Γ, without any longitudinal shift, was typically 1.3% from the measured one (91 crystals) and the entropy at 298 K 1.2% (62), with nine in ten within about 6 and 4%, but one soft polar mode was 30% too low."}, "notes": ["The force constants are from frozen waves at 4 distinct wavevectors, on a superlattice that is at least 16 Å across.", "The LO–TO splitting is from Born charges and ε∞ found by perturbation theory with r²SCAN.", "The optical frequencies at Γ are without the shift of the longitudinal modes.", "The sums over the modes are given whether or not the crystal survives to each temperature, and leave out anharmonicity and thermal expansion.", "An instability between the calculated wavevectors could be missed, as could a weak one to a uniform strain.", "The Debye temperature is that of a Debye spectrum with the same mean frequency, and can lie far from the usual one, which rests on the sound waves.", "The dispersion's lines are in the reciprocal axes of the conventional cell, and run from Γ up to the wave that doubles the primitive cell. A point with * is interpolated, which is least sure for the lowest branches, and can make a real mode imaginary. At ζ = 0 the longitudinal modes have their shift for that direction. Only the lowest and the highest modes are listed, and … stands for the rest.", "The remaining notes are on the crystal's structure and ground state.", "In a wide-gap oxide of Ti, V, Nb, Ta, Mo or W, the gap in r²SCAN is typically 0 to 15% below the measured edge of absorption, by our tests."], "structure": {"cell": {"a": 8.339}, "sites": [["Na", "4a", 0.2523, 0.2523, 0.2523], ["Na", "4a", 0.467, 0.467, 0.467], ["Mo", "4a", 0.008, 0.008, 0.008], ["Se", "4a", 0.6732, 0.6732, 0.6732], ["O", "12b", 0.0046, 0.2558, 0.0999], ["O", "12b", 0.0136, 0.5778, 0.6893]], "relaxed_in": "r²SCAN", "starting_structure": "a measured one from the Crystallography Open Database"}, "values": {"has_imaginary_modes": false, "highest_frequency_cm-1": 926, "optical_frequencies_at_gamma_cm-1": [78, 78, 80, 82, 82, 82, 93, 94, 94, 94, 115, 115, 115, 122, 122, 122, 122, 122, 128, 128, 130, 130, 130, 136, 136, 136, 142, 147, 147, 147, 151, 151, 151, 172, 172, 172, 172, 172, 172, 175, 175, 195, 195, 195, 203, 203, 203, 210, 210, 210, 222, 222, 222, 241, 261, 261, 261, 269, 269, 269, 277, 277, 277, 298, 298, 311, 319, 319, 319, 339, 339, 352, 352, 352, 357, 357, 357, 375, 377, 377, 377, 461, 461, 465, 465, 465, 488, 488, 488, 521, 521, 521, 530, 689, 689, 689, 692, 692, 752, 752, 752, 804, 804, 804, 821, 836, 836, 842, 842, 842, 880, 880, 880, 917, 917, 917, 919], "highest_longitudinal_frequency_at_gamma_cm-1": 925, "frequencies_at_zone_boundary_cm-1": {"M": [49, 49, 57, 57, 74, 74, 77, 77, 88, 88, 91, 91, 95, 95, 109, 109, 110, 110, 113, 113, 126, 126, 128, 128, 139, 139, 140, 140, 149, 149, 154, 154, 156, 156, 165, 165, 167, 167, 168, 168, 173, 173, 181, 181, 193, 193, 203, 203, 208, 208, 215, 215, 224, 224, 224, 224, 236, 236, 251, 251, 269, 269, 286, 286, 289, 289, 294, 294, 301, 301, 308, 308, 344, 344, 349, 349, 357, 357, 365, 365, 374, 374, 381, 381, 464, 464, 464, 464, 472, 472, 493, 493, 526, 526, 528, 528, 691, 691, 693, 693, 739, 739, 762, 762, 806, 806, 812, 812, 836, 836, 838, 838, 874, 874, 887, 887, 919, 919, 923, 923], "X": [52, 52, 54, 54, 73, 73, 78, 78, 82, 82, 92, 92, 99, 99, 111, 111, 116, 116, 121, 121, 128, 128, 129, 129, 135, 135, 137, 137, 148, 148, 150, 150, 151, 151, 163, 163, 167, 167, 169, 169, 172, 172, 182, 182, 190, 190, 199, 199, 207, 207, 209, 209, 222, 222, 238, 238, 240, 240, 259, 259, 271, 271, 278, 278, 287, 287, 295, 295, 310, 310, 311, 311, 343, 343, 346, 346, 357, 357, 362, 362, 374, 374, 381, 381, 463, 463, 465, 465, 472, 472, 497, 497, 522, 522, 529, 529, 691, 691, 693, 693, 738, 738, 762, 762, 803, 803, 814, 814, 836, 836, 844, 844, 879, 879, 881, 881, 917, 917, 922, 922], "R": [63, 63, 63, 63, 72, 72, 72, 72, 81, 81, 81, 81, 101, 101, 101, 101, 110, 110, 110, 110, 124, 124, 124, 124, 144, 144, 144, 144, 155, 155, 155, 155, 166, 166, 166, 166, 169, 169, 169, 169, 176, 176, 176, 176, 198, 198, 198, 198, 215, 215, 215, 215, 219, 219, 219, 219, 241, 241, 241, 241, 278, 278, 278, 278, 292, 292, 292, 292, 300, 300, 300, 300, 348, 348, 348, 348, 364, 364, 364, 364, 377, 377, 377, 377, 463, 463, 463, 463, 482, 482, 482, 482, 528, 528, 528, 528, 691, 691, 691, 691, 752, 752, 752, 752, 809, 809, 809, 809, 832, 832, 832, 832, 880, 880, 880, 880, 923, 923, 923, 923]}, "dispersion_cm-1": {"(ζ, 0, 0)": {"ζ = 0": [0, 0, 0, 78, 78, 80, 82, 82, 82, 93, 94, 94, 95, 115, 115, 117, 122, 122, 122, 122, 124, 128, 128, 130, 130, 130, 136, 136, "…", 880, 880, 883, 917, 917, 919, 925], "ζ = 1/4*": [28, 29, 42, 68, 72, 77, 79, 83, 87, 87, 89, 96, 96, 107, 112, 114, "…", 882, 916, 919, 920, 924], "ζ = 1/2": [52, 52, 54, 54, 73, 73, 78, 78, 82, 82, 92, 92, 99, 99, 111, 111, 116, 116, 121, 121, 128, 128, 129, 129, 135, 135, 137, 137, 148, 148, "…", 844, 844, 879, 879, 881, 881, 917, 917, 922, 922]}, "(ζ, ζ, 0)": {"ζ = 0": [0, 0, 0, 78, 78, 80, 82, 82, 82, 93, 94, 94, 95, 115, 115, 117, 122, 122, 122, 122, 124, 128, 128, 130, 130, 130, 136, 136, "…", 880, 880, 883, 917, 917, 919, 925], "ζ = 1/4*": [28, 39, 58, 66, 67, 74, 80, 82, 86, 86, 88, 95, 97, 102, 110, "…", 886, 916, 918, 921, 925], "ζ = 1/2": [49, 49, 57, 57, 74, 74, 77, 77, 88, 88, 91, 91, 95, 95, 109, 109, 110, 110, 113, 113, 126, 126, 128, 128, 139, 139, 140, 140, 149, 149, "…", 838, 838, 874, 874, 887, 887, 919, 919, 923, 923]}, "(ζ, ζ, ζ)": {"ζ = 0": [0, 0, 0, 78, 78, 80, 82, 82, 82, 93, 94, 94, 95, 115, 115, 117, 122, 122, 122, 122, 124, 128, 128, 130, 130, 130, 136, 136, "…", 880, 880, 883, 917, 917, 919, 925], "ζ = 1/4*": [36, 41, 57, 65, 71, 75, 78, 80, 83, 86, 90, 94, 95, 102, 105, "…", 886, 917, 920, 921, 926], "ζ = 1/2": [63, 63, 63, 63, 72, 72, 72, 72, 81, 81, 81, 81, 101, 101, 101, 101, 110, 110, 110, 110, 124, 124, 124, 124, 144, 144, 144, 144, 155, 155, 155, 155, 166, 166, 166, 166, 169, 169, 169, 169, 176, 176, 176, 176, 198, 198, 198, 198, 215, 215, 215, 215, 219, 219, 219, 219, 241, 241, 241, 241, "…", 752, 752, 752, 752, 809, 809, 809, 809, 832, 832, 832, 832, 880, 880, 880, 880, 923, 923, 923, 923]}}, "density_of_states": {"bin_width_cm-1": 50, "percent_of_modes": [1, 10, 14, 13, 10, 8, 6, 7, 0, 7, 3, 0, 0, 3, 2, 2, 7, 3, 3]}, "mean_frequency_cm-1": 352, "mean_frequency_by_element_cm-1": {"Na": 168, "Mo": 278, "Se": 261, "O": 441}, "debye_temperature_of_the_mean_frequency_K": 675, "widest_gap_cm-1": 159, "branch_groups": [{"branches": 44, "range_cm-1": [0, 183], "kinetic_energy_percent": {"Na": 37, "O": 33, "Se": 16, "Mo": 14}}, {"branches": 16, "range_cm-1": [189, 262], "kinetic_energy_percent": {"Na": 44, "O": 37}}, {"branches": 12, "range_cm-1": [269, 322], "kinetic_energy_percent": {"O": 85}}, {"branches": 8, "range_cm-1": [339, 365], "kinetic_energy_percent": {"O": 89}}, {"branches": 4, "range_cm-1": [373, 385], "kinetic_energy_percent": {"O": 74, "Mo": 25}}, {"branches": 8, "range_cm-1": [461, 497], "kinetic_energy_percent": {"O": 92}}, {"branches": 4, "range_cm-1": [519, 530], "kinetic_energy_percent": {"O": 80, "Se": 16}}, {"branches": 4, "range_cm-1": [689, 693], "kinetic_energy_percent": {"O": 84, "Se": 15}}, {"branches": 4, "range_cm-1": [734, 763], "kinetic_energy_percent": {"O": 85, "Se": 14}}, {"branches": 4, "range_cm-1": [802, 821], "kinetic_energy_percent": {"O": 91}}, {"branches": 4, "range_cm-1": [832, 845], "kinetic_energy_percent": {"O": 81, "Mo": 18}}, {"branches": 4, "range_cm-1": [874, 887], "kinetic_energy_percent": {"O": 83, "Mo": 16}}, {"branches": 4, "range_cm-1": [915, 926], "kinetic_energy_percent": {"O": 93}}], "zero_point_energy_meV_per_atom": 65.4, "vibrational_free_energy_meV_per_atom": {"50 K": 65, "100 K": 63, "200 K": 51, "298 K": 32, "600 K": -64, "1000 K": -246}, "vibrational_entropy_J_per_K_mol_atoms": {"50 K": 1.9, "100 K": 6.6, "200 K": 15.5, "298 K": 22.6, "600 K": 37.4, "1000 K": 49.5}, "isochoric_heat_capacity_J_per_K_mol_atoms": {"50 K": 4.1, "100 K": 9.7, "200 K": 15.9, "298 K": 19.1, "600 K": 22.9, "1000 K": 24.2}, "isochoric_specific_heat_at_298_K_J_per_g_K": 0.604, "mean_on_site_force_constant_N_per_m": {"Na": 42, "Mo": 826, "Se": 549, "O": 251}, "rms_displacement_along_one_axis_at_298_K_Å": {"Na": 0.133, "Mo": 0.091, "Se": 0.09, "O": 0.119}, "rms_displacement_along_one_axis_at_0_K_Å": {"Na": 0.07, "Mo": 0.037, "Se": 0.039, "O": 0.064}}, "ground_state": {"method": "r²SCAN", "program": "dft", "energy_above_hull_meV_per_atom": 0, "magnetic_order": "none"}, "notes_on_the_results": {"notes": ["The zone's boundary is listed only where a wave doubles the cell. The softest mode there has 35% of its kinetic energy on O, 31% on Mo and 26% on Se. O moves furthest."]}, "run_times": {"this_property": ["r²SCAN single point (40 atoms, 16 k-points): 33 s on 4 vCPUs (AMD EPYC).", "r²SCAN single point, 90 runs: from 11 s (40 atoms, 16 k-points) to 29 s (80 atoms, 8 k-points) on 16 vCPUs, summing to 32 min.", "r²SCAN DFPT permittivity and Born charges with their ground state (40 atoms, 3×3×3 k-mesh, further k-points of its own for the field's response): 32 s on 16 vCPUs (AMD EPYC).", "phonopy, phonon spectrum and thermal properties from given force constants (40 atoms): 5 s on 4 vCPUs (AMD EPYC).", "phonopy, phonon density of states from given force constants (40 atoms): 2 s on 4 vCPUs (AMD EPYC).", "phonopy, phonon dispersion from given force constants (40 atoms): 2 s on 4 vCPUs (AMD EPYC).", "Together these used 8.7 vCPU-hours."]}}